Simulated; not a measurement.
{"material": "amorphous Si₇₅Y₁₇Al₈ oxynitride with 52% N", "family": "silicate glasses and oxynitrides", "design": {"base": "Si", "second": "Y", "second_percent": 17, "third": "Al", "third_percent": 8, "fourth": null, "fourth_percent": 0, "nitrogen": 52}, "nominal_atomic_percent": {"Al": 3.22, "N": 31.1, "O": 28.71, "Si": 30.14, "Y": 6.83}, "method": "One cell of this glass, which learned potentials quenched from the melt and DFT then relaxed. One cell's values scatter about the glass's. Springs kept the hot anions from pairing. So fast a quench leaves more disorder than a real glass has, and the composition may really crystallise or unmix. VASP then calculated the cells in r²SCAN+rVV10 at one k-point, without spin. A cell counts as relaxed if no force is over 0.15 eV/Å. A learned potential proposes how the ions follow a strain or a field, and directions in which it slides are pinned. That can leave one cell's modulus a fifth too high. The moduli are Voigt's averages, an upper bound. Neighbours are counted within 1.32 times the cation's usual distance to its three nearest anions, and their means are over the cations. The mean bond length averages each kind of bond's median. The formation energy is from the elements' crystals and molecules, whose runs had their own cutoff and k-meshes, with no correction. The electrons' responses are plain r²SCAN's. The spectrum is of independent electrons on a finer mesh, with the empty bands raised by HSE06's shift. Tauc's line is fitted where α is 30,000 to 200,000 per cm, and no gap is given where it ends well below the cells' lowest transitions. The index is at 633 nm, from ε∞ in a finite field, with that spectrum's dispersion.", "check_against_measurements": {"summary": "Against measurements on dense films and bulk glasses of oxides and oxynitrides, this method's mean error, and its root-mean-square error in a change, were: density 1% low and 5% (45 cases); Young's modulus 18% low and 21% (29 cases); index 1% high and 3% (34 cases); dielectric constant κ 3% low and 37% (76 cases); Tauc gap 13% low and 23% (31 cases, and 1 with no value). Over amorphous materials of all sorts, they were 1% high and 2% for 50 bond lengths, and 1% high and 13% for 53 coordination numbers. No formation energy or thermal conductivity was compared.", "properties": {"density": {"bar": "met", "least_change_taken_as_resolved": "12%"}, "Young's modulus": {"bar": "missed, with an error in a change of 21% (23% among films), against a bar of 11% and 64% for predicting no change", "least_change_taken_as_resolved": "26%"}, "refractive index": {"bar": "missed, with an error in a change of 4.1% among films, against a bar of 3.5% and 19% for predicting no change", "least_change_taken_as_resolved": "7%"}, "dielectric constant κ": {"bar": "missed, with an error in a change of 37% (45% among films), against a bar of 15% and 90% for predicting no change", "least_change_taken_as_resolved": "45%"}, "Tauc gap": {"bar": "missed, with an error in a change of 23%, against a bar of 9% and 39% for predicting no change", "least_change_taken_as_resolved": "26%"}, "mean bond length": {"bar": "missed, with an error in a change of 2.7% among films, against a bar of 2% and 22% for predicting no change", "least_change_taken_as_resolved": "4%"}, "mean coordination number": {"bar": "missed, with an error in a change of 13% (15% among films), against a bar of 10% and 69% for predicting no change", "least_change_taken_as_resolved": "17%"}}}, "atoms_in_the_cell": {"Al": 3, "N": 30, "O": 28, "Si": 29, "Y": 7}, "density_g_per_cm3": 3.29, "youngs_modulus_gpa": 176.764, "mean_coordination": 4.385, "mean_bond_length_angstrom": 1.879, "formation_energy_ev_per_atom": -2.13, "bulk_modulus_gpa": 128.382, "shear_modulus_gpa": 69.563, "failures": [], "structure_from_the_learned_potential": {"cubic_cell_side_angstrom": 10.661, "positions_angstrom": {"Al": [[2.69, 4.477, 8.613], [3.265, 2.896, 3.544], [9.275, 5.246, 5.101]], "N": [[10.468, 0.125, 7.351], [9.319, 5.265, 6.974], [7.407, 4.021, 8.84], [7.927, 4.421, 4.135], [6.916, 3.826, 1.374], [0.227, 4.683, 4.387], [1.526, 2.124, 3.388], [0.028, 0.024, 2.06], [0.008, 2.167, 8.756], [4.462, 1.401, 3.597], [5.506, 5.449, 3.463], [5.364, 9.932, 7.222], [0.521, 2.445, 5.878], [3.414, 1.127, 6.114], [7.804, 6.196, 0.15], [9.9, 10.33, 10.089], [2.797, 3.865, 5.053], [9.028, 9.088, 5.921], [6.481, 8.172, 5.353], [6.506, 5.413, 6.358], [9.365, 3.754, 0.087], [9.656, 2.878, 2.785], [0.824, 4.85, 9.01], [7.077, 1.91, 3.128], [5.42, 7.491, 9.616], [2.852, 6.972, 10.653], [7.661, 8.987, 9.795], [1.11, 3.32, 0.656], [1.359, 6.019, 6.576], [3.949, 3.563, 1.968]], "O": [[4.562, 9.659, 4.641], [5.924, 1.987, 7.481], [7.546, 0.33, 1.045], [2.225, 6.621, 4.384], [3.743, 8.296, 2.202], [10.401, 5.487, 1.761], [2.589, 3.096, 7.631], [9.864, 8.171, 1.052], [5.038, 5.55, 0.613], [10.59, 7.217, 8.573], [8.908, 6.843, 4.471], [3.232, 1.474, 0.625], [7.585, 6.86, 8.26], [1.109, 8.78, 5.911], [10.542, 0.159, 4.559], [6.64, 0.428, 5.093], [5.729, 3.179, 5.087], [8.551, 2.243, 7.013], [3.831, 9.727, 0.037], [1.76, 0.133, 9.406], [2.304, 10.312, 3.807], [3.381, 3.771, 10.032], [8.063, 8.813, 3.275], [1.476, 8.913, 0.65], [4.161, 1.005, 8.94], [3.563, 7.699, 6.157], [7.665, 1.167, 9.288], [3.913, 5.741, 8.53]], "Si": [[2.347, 2.582, 6.165], [0.001, 9.58, 0.851], [10.51, 9.843, 5.885], [7.048, 7.411, 9.861], [5.307, 4.695, 1.93], [4.731, 0.815, 7.428], [5.976, 1.761, 4.379], [0.141, 3.488, 9.806], [6.363, 4.702, 4.83], [7.802, 4.494, 10.539], [8.096, 8.216, 4.835], [7.349, 2.353, 8.175], [4.294, 6.353, 10.05], [7.682, 5.287, 7.566], [3.203, 0.387, 10.044], [2.016, 7.441, 5.878], [0.261, 3.011, 4.169], [7.942, 3.334, 2.854], [5.884, 9.72, 5.673], [10.36, 3.856, 1.512], [8.094, 10.526, 10.245], [3.588, 0.289, 4.572], [2.834, 3.12, 0.693], [3.078, 8.448, 0.768], [0.258, 0.502, 8.993], [0.105, 5.788, 7.737], [1.687, 5.159, 5.061], [10.154, 1.898, 7.121], [1.009, 0.494, 3.31]], "Y": [[0.679, 6.661, 0.013], [8.615, 0.227, 3.023], [9.081, 8.685, 8.138], [4.442, 7.443, 3.96], [5.633, 1.636, 1.411], [8.63, 6.844, 2.187], [5.321, 7.337, 7.383]]}}, "structure_relaxed_by_dft": {"cubic_cell_side_angstrom": 10.639, "positions_angstrom": {"Al": [[2.688, 4.467, 8.604], [3.268, 2.885, 3.544], [9.257, 5.235, 5.088]], "N": [[10.454, 0.137, 7.323], [9.301, 5.25, 6.962], [7.389, 4.01, 8.825], [7.91, 4.388, 4.149], [6.909, 3.816, 1.375], [0.225, 4.673, 4.37], [1.538, 2.119, 3.384], [10.637, 0.038, 2.05], [0.004, 2.166, 8.741], [4.45, 1.376, 3.577], [5.502, 5.434, 3.458], [5.348, 9.913, 7.229], [0.524, 2.447, 5.867], [3.396, 1.12, 6.095], [7.809, 6.178, 0.146], [9.877, 10.305, 10.055], [2.797, 3.868, 5.04], [8.989, 9.112, 5.873], [6.462, 8.143, 5.352], [6.488, 5.405, 6.347], [9.352, 3.747, 0.092], [9.639, 2.858, 2.794], [0.828, 4.843, 8.991], [7.048, 1.904, 3.115], [5.413, 7.468, 9.611], [2.845, 6.948, 0.011], [7.642, 8.969, 9.768], [1.108, 3.307, 0.661], [1.34, 6.025, 6.546], [3.945, 3.554, 1.971]], "O": [[4.545, 9.631, 4.651], [5.912, 1.987, 7.457], [7.53, 0.305, 1.058], [2.216, 6.623, 4.353], [3.803, 8.314, 2.185], [10.377, 5.474, 1.776], [2.577, 3.099, 7.614], [9.851, 8.153, 1.044], [5.039, 5.517, 0.605], [10.562, 7.21, 8.562], [8.889, 6.832, 4.467], [3.217, 1.456, 0.636], [7.571, 6.848, 8.244], [1.103, 8.781, 5.88], [10.528, 0.193, 4.54], [6.628, 0.416, 5.083], [5.702, 3.168, 5.067], [8.527, 2.228, 6.995], [3.841, 9.703, 0.009], [1.761, 0.12, 9.369], [2.297, 10.271, 3.765], [3.377, 3.752, 10.018], [8.01, 8.782, 3.246], [1.492, 8.912, 0.671], [4.155, 1.038, 8.928], [3.553, 7.688, 6.146], [7.628, 1.174, 9.291], [3.895, 5.734, 8.512]], "Si": [[2.342, 2.581, 6.151], [0.006, 9.566, 0.846], [10.483, 9.841, 5.857], [7.043, 7.389, 9.842], [5.309, 4.675, 1.929], [4.717, 0.819, 7.414], [5.95, 1.748, 4.364], [0.148, 3.486, 9.792], [6.344, 4.688, 4.825], [7.79, 4.48, 10.52], [8.065, 8.2, 4.817], [7.33, 2.354, 8.161], [4.285, 6.333, 10.038], [7.665, 5.277, 7.551], [3.199, 0.388, 10.015], [2.007, 7.44, 5.857], [0.268, 3.001, 4.162], [7.928, 3.323, 2.853], [5.868, 9.688, 5.681], [10.339, 3.84, 1.522], [8.073, 10.501, 10.224], [3.568, 0.276, 4.555], [2.83, 3.11, 0.706], [3.094, 8.433, 0.764], [0.258, 0.503, 8.968], [0.104, 5.78, 7.723], [1.68, 5.158, 5.041], [10.136, 1.908, 7.106], [1.01, 0.496, 3.277]], "Y": [[0.667, 6.659, 0.032], [8.583, 0.22, 3.071], [9.069, 8.684, 8.106], [4.443, 7.427, 3.951], [5.637, 1.58, 1.389], [8.61, 6.832, 2.182], [5.302, 7.305, 7.381]]}}, "run_times": ["melt and quench on the learned potential PET-MAD-S 1.6 (with VASP's single points, to correct its pressure), 6 runs (97 to 102 atoms): 4,392 to 5,096 s each on 4 vCPUs (AMD EPYC, Intel Xeon).", "r²SCAN+rVV10 relaxation in VASP, 6 runs (97 to 102 atoms): 198 to 1,526 s each on 16 vCPUs (AMD EPYC).", "r²SCAN response to a field in VASP, 4 runs (97 to 102 atoms): 930 to 1,464 s each on 16 vCPUs (AMD EPYC, Intel Xeon).", "r²SCAN+rVV10 force constants in VASP, 4 runs (97 to 102 atoms): 438 to 733 s each on 16 vCPUs (AMD EPYC).", "r²SCAN+rVV10 elastic constants in VASP, 6 runs (97 to 102 atoms): 577 to 1,147 s each on 16 vCPUs (AMD EPYC, Intel Xeon).", "HSE06 levels in VASP, 4 runs (97 to 102 atoms): 152 to 263 s each on 16 vCPUs (AMD EPYC).", "r²SCAN optical spectrum in VASP, 4 runs (97 to 102 atoms): 474 to 1,944 s each on 16 vCPUs (AMD EPYC)."]}